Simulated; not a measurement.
{"formula": "Th7Co3", "space_group": "P6_3mc", "property": "electric field gradients and quadrupole couplings", "method": {"name": "r²SCAN", "program": "dft", "known_error": "In our tests on 74 crystals, 83 quadrupole couplings of various elements lay typically 10% from the measured ones, and within 25% four times in five, though small ones can be far off."}, "notes": ["The gradients are for atoms at rest. Vzz is the tensor's principal value of largest size. A coupling is the size of eQVzz/h, for the isotope's tabulated quadrupole moment Q (Stone, IAEA, INDC(NDS)-0833, 2021). A site's number counts its element's sites in the structure's order.", "Spin–orbit coupling is left out, which can move the gradients at and beside Th. In our tests it moved some heavy elements' by next to nothing, and Bi's in Bi₂Se₃ by over half.", "We haven't compared a gradient at Th1, Th2 and Th3 with measurement, so the known error doesn't cover it."], "caution": "Some of these results are doubtful; see the notes after them.", "values": {"sites": {"Th1": {"Vzz_1e21_V_per_m2": -9.58, "asymmetry": 0.0, "isotope": "229Th", "quadrupole_coupling_size_MHz": 720, "highest_NQR_line_MHz": 216}, "Th2": {"Vzz_1e21_V_per_m2": -22.3, "asymmetry": 0.08, "isotope": "229Th", "quadrupole_coupling_size_MHz": 1679, "highest_NQR_line_MHz": 503}, "Th3": {"Vzz_1e21_V_per_m2": 13.7, "asymmetry": 0.51, "isotope": "229Th", "quadrupole_coupling_size_MHz": 1029, "highest_NQR_line_MHz": 295}, "Co": {"Vzz_1e21_V_per_m2": 4.39, "asymmetry": 0.91, "Vzz_axis": "at 46° to its shortest bond (to Th)", "isotope": "59Co", "quadrupole_coupling_size_MHz": 44.6, "highest_NQR_line_MHz": 8.7}}}, "structure": {"cell": {"a": 9.696, "c": 6.206}, "sites": [["Th", "2b", "1/3", "2/3", 0], ["Th", "6c", 0.1254, 0.8746, 0.2031], ["Th", "6c", 0.4557, 0.5443, 0.5056], ["Co", "6c", 0.184, 0.816, 0.7481]], "relaxed_in": "r²SCAN", "starting_structure": "a measured one from the Crystallography Open Database"}, "ground_state": {"method": "r²SCAN", "program": "dft", "energy_above_hull_meV_per_atom": 0, "magnetic_order": "none"}, "notes_on_the_results": {"notes": ["By Löwdin's projections, Co's d orbitals hold 7.91 electrons, and dxy + dx²−y² − (dxz + dyz)/2 − dz² is +0.03, with z along the axis of Vzz. These counts move charge from anions to cations, so they compare only between sites with like neighbours, and to about 0.03 electron. A positive imbalance makes Vzz more positive, but uneven p orbitals, which aren't counted, often outweigh it.", "At Th1, Th2 and Th3, a coarser mesh of k-points may change the gradient by up to a quarter, or by 0.04 × 10²¹ V/m² where it is small.", "Where the asymmetry is near 1, Vzz's sign and axis say little."]}, "run_times": {"this_property": ["r²SCAN single point with electric field gradients, 2 runs (20 atoms): 32 s (200 k-points) and 52 s (490 k-points) on 16 vCPUs (AMD EPYC).", "r²SCAN single point (20 atoms, 200 k-points): 42 s on 16 vCPUs (AMD EPYC).", "Together these used 34 vCPU-minutes."]}}